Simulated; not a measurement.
{"formula": "Ba2Pt6SnGe", "space_group": "C2/m", "property": "Bader charges", "method": {"name": "r²SCAN, with Bader's analysis of the density", "program": "our DFT code", "known_error": "In our tests on over 100 crystals, our DFT code's and VASP's mean charges of an element differed by 0.01 e in the median, and by about 0.3 e at most, in perchlorates, where our DFT code's match a calculation with all the electrons."}, "notes": ["Sites are numbered by element in the order of the structure's list, and are given only where an element's atoms differ by 0.05 e or more.", "A Bader charge is not an oxidation state: in a salt it's usually smaller, and in an alloy it also counts how the atoms share the space.", "Our own script averages the atoms' charges, and gives any maximum of the density on a bond between two like atoms of a non-metal or metalloid to those atoms.", "Electrons between the atoms, as in an electride, count as an atom's unless the density has a maximum there.", "The values leave out spin–orbit coupling."], "structure": {"cell": {"a": 12.47, "b": 5.665, "c": 8.553, "beta": 130.53}, "sites": [["Ba", "4i", 0.2482, 0, 0.8057], ["Pt", "4i", 0.2526, 0, 0.378], ["Pt", "8j", 0.0342, 0.251, 0.2931], ["Sn", "2a", 0, 0, 0], ["Ge", "2d", 0, 0.5, 0.5]], "relaxed_in": "r²SCAN", "starting_structure": "a calculated one from the Alexandria database"}, "values": {"mean_charges_e": {"Ba": 1.39, "Pt": -0.67, "Sn": 0.71, "Ge": 0.52}, "charges_of_unlike_sites_e": {"Pt1": -0.6, "Pt2": -0.7}, "mean_basin_volumes_Å3": {"Ba": 25.9, "Pt": 23.8, "Sn": 19.9, "Ge": 15.2}}, "ground_state": {"method": "r²SCAN", "program": "our DFT code", "energy_above_hull_meV_per_atom": 24, "magnetic_order": "none"}, "run_times": {"this_property": ["Our DFT code, r²SCAN single point with Bader charges (10 atoms, 384 k-points): 17 s on 16 vCPUs (AMD EPYC)."]}}